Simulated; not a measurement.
{"formula": "CsFeCl4", "space_group": "Pnma", "property": "orbital make-up of the electronic states", "method": {"name": "r²SCAN+U+rVV10 (U = 2.5 eV on Fe), with Löwdin's projections of the states", "program": "our DFT code", "known_error": "In our tests on eleven compounds of Cr to Ni, VASP's U, which acts on other orbitals than our DFT code's, gave the d states 1 to 9 points more of the valence edge, in one made the lowest empty state another band's, and moved the d states' centre up by up to 0.4 eV and the anion's p down by up to 0.6 in the five where those were compared, while another choice of orbitals often changes a share by 10 to 60% of itself."}, "notes": ["Our DFT code projects the states on free atoms' orbitals, made orthogonal by Löwdin's method, and our own script averages over energy, so counts and shares are approximate.", "A shell's centre is the mean energy of the middle 80% of its filled states, over all its element's atoms, and its marks are the means around their 10% and 90% points. Its count includes its share of the bonds, so a formally empty shell has one too.", "Energies are from the valence-band top, and states are counted down to −12 eV, or −17 for Cs 5p and Cl 3p. A shell may have gaps between its marks, so its centre is a mean and needn't be a level. Weight in a distant band can pull a mark far out, and the centre too.", "The U lowers the filled states of the shell that it acts on and raises the empty ones, so these figures depend on its size.", "The shares of the highest filled and the lowest empty state are means over any states that are degenerate with them. Those within 0.3 eV can differ, since a flatter band nearby can outweigh that state.", "The rest of the states lies in shells that aren't named, such as most elements' outer s, or in no orbital, as between the atoms. Most metals' empty p shells aren't projected on, so their neighbours' counts and shares take in part of that weight.", "The empty d shell of Cs isn't projected on, so the other atoms' shares take in part of that weight.", "These states are calculated without spin–orbit coupling, which would split Cs 5p.", "The remaining notes are on the crystal's structure and ground state.", "In our tests on five chlorides and bromides, the gap in r²SCAN with a U was up to 1.5 eV too narrow.", "r²SCAN+U+rVV10 can choose the wrong magnetic order, or give one to a crystal that really has none."], "values": {"filled_shells": {"Cs 5p": {"electrons_per_atom": 6.0, "centre_eV": -5.81, "lower_mark_eV": -6.0, "upper_mark_eV": -5.5}, "Fe 3d": {"electrons_per_atom": 5.8, "centre_eV": -5.09, "lower_mark_eV": -5.9, "upper_mark_eV": -1.3}, "Cl 3p": {"electrons_per_atom": 5.6, "centre_eV": -1.3, "lower_mark_eV": -2.9, "upper_mark_eV": -0.3}}, "shares_within_0.3_eV_of_the_valence_band_top_percent": {"Cl 3p": 92, "Fe 3d": 6, "the rest": 1}, "shares_within_0.3_eV_of_the_conduction_band_bottom_percent": {"Fe 3d": 79, "Cl 3p": 19, "the rest": 3}, "shares_of_the_highest_filled_state_percent": {"Cl 3p": 92, "Fe 3d": 7, "the rest": 1}, "shares_of_the_lowest_empty_state_percent": {"Fe 3d": 87, "Cl 3p": 11, "the rest": 2}}, "structure": {"cell": {"a": 11.643, "b": 7.02, "c": 9.254}, "sites": [["Cs", "4c", 0.1796, 0.25, 0.173], ["Fe", "4c", 0.0726, 0.25, 0.6926], ["Cl", "4c", 0.2281, 0.25, 0.5567], ["Cl", "4c", 0.4111, 0.25, 0.9311], ["Cl", "8d", 0.0824, -0.0013, 0.8353]], "relaxed_in": "r²SCAN+U+rVV10 (U = 2.5 eV on Fe)", "starting_structure": "a measured one from the Crystallography Open Database"}, "ground_state": {"method": "r²SCAN+U+rVV10", "program": "our DFT code", "energy_above_hull_meV_per_atom": 9, "magnetic_order": "antiferromagnetic"}, "notes_on_the_results": {"notes": ["The highest energy at which Cs 5p holds most of the states is −5.51 eV, and the next band begins 1.75 eV above that."]}, "run_times": {"this_property": ["Our DFT code, r²SCAN+U+rVV10 single point with density of states (24 atoms, 36 k-points, 240-point k-mesh for the density of states, spin-polarised): 4.3 min on 16 vCPUs (AMD EPYC)."]}}